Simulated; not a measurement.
{"formula": "VSn2", "space_group": "Fddd", "property": "surface energy and work function", "of": {"face": "(0 0 1)", "terminations": ["Sn, with V at 0.74 Å beneath it as cut", "2 Sn, with Sn at 1.54 Å and 2 V at 2.33 Å beneath it as cut"]}, "method": {"name": "r²SCAN on a slab", "program": "dft", "known_error": "In our r²SCAN tests on four faces of Fe and Ni, work functions were 0.25 to 1.0 eV too low, and Fe's mean surface energy matched measurement; other magnets' are untested."}, "notes": ["The slab was started in the crystal's magnetic order, and no other was tried at the face.", "The surface stress is rough: in our test on one face of a metal, it went from 0.8 to 1.9 N/m with the mesh and the thickness.", "The moments are sizes, for each element's outermost atoms, however deep those lie. Each is within a sphere whose radius is about 0.4 of its atom's shortest bond, so a change in that bond at the face changes the value by that alone.", "The cut breaks 34.0 Sn–Sn (3.11 to 3.59 Å) and 15.1 V–Sn (2.81 to 2.90 Å) bonds per nm², for the two new faces together.", "The slab's two sides differ, so its energy and stress are their means, and any pair of numbers is in the order of the terminations.", "The slab is bare and stoichiometric. A learned potential (PET-OMat) chose its cut and starting positions, from which r²SCAN relaxed it, with its middle held. A reconstruction may have been missed, and no other thickness was tried.", "The values leave out spin–orbit coupling.", "The remaining notes are on the crystal's structure and ground state.", "r²SCAN puts grey tin, the reference for Sn, about 0.1 eV per atom too far below white tin, the metal (against the real difference in Mehl et al., arXiv:2010.07168). So a metal's formation energy can be about 0.1 eV too high for each Sn atom, as our fit to measured intermetallics also finds, with a wide scatter. That changes its energy above the hull only where elemental Sn is a competing phase.", "r²SCAN can give a metal moments that are too large, or that the real one lacks, and can choose the wrong order.", "r²SCAN's large moments on V made several metals' volumes over 5% too large in our tests."], "caution": "The crystal's structure or ground state is in some doubt; see the notes after the results.", "structure": {"origin_choice": 2, "cell": {"a": 5.513, "b": 9.616, "c": 18.75}, "sites": [["V", "16g", 0.125, 0.125, 0.2521], ["Sn", "16f", 0.125, 0.2904, 0.125], ["Sn", "16g", 0.125, 0.125, 0.5421]], "relaxed_in": "r²SCAN", "starting_structure": "a measured one from the Crystallography Open Database", "slab": {"atoms": 48, "thickness_A": 18.8, "surface_cell": {"a": 5.56, "b": 9.54, "gamma": 90.2}}}, "values": {"mean_surface_energy_J_per_m2": 0.84, "work_function_eV": [4.39, 4.56], "mean_tensile_surface_stress_averaged_over_directions_N_per_m": 1.0, "outer_atoms_move_out_from_slab_middle_A": [{"Sn": 0.03}, {"Sn": 0.09}], "moment_within_spheres_of_topmost_atoms_μB": [{"V": 2.3}, {"V": 1.42}], "their_moment_within_spheres_in_the_crystal_μB": [{"V": 1.93}, {"V": 1.22}]}, "ground_state": {"method": "r²SCAN", "program": "dft", "energy_above_hull_meV_per_atom": 38, "magnetic_order": "antiferromagnetic"}, "notes_on_the_results": {"notes": ["Another cut of this face gives 0.92 J/m², as the mean of its two sides.", "The remaining notes are on the crystal's structure and ground state.", "Learned potentials relaxed some other structures of this formula and put them higher, and DFT didn't calculate them, so one may still be lower.", "In its magnetic order, a distortion strains the crystal by up to 0.4% and shifts atoms by up to 0.06 Å, which is averaged out in the structure that is given."]}, "run_times": {"this_property": ["The learned potential PET-OMat, first guess at the structure, which DFT may not use (24 atoms): 7 s on 4 vCPUs (Intel Xeon).", "The learned potential PET-OMat, screening and relaxations of candidate slabs, 3 runs (at most 96 atoms): from 30 s (1 face) to 2.6 min (12 faces) on 16 vCPUs (Intel Xeon), summing to 4.1 min.", "r²SCAN relaxation in a fixed cell, with its SCF unconverged, 4 runs (72 atoms, 16 k-points, spin-polarised, cell with vacuum, 5 steps): 95 min to 2.5 h each on 32 vCPUs (AMD EPYC), summing to 8.6 h.", "r²SCAN relaxation in a fixed cell, out of memory, 2 runs (72 atoms, 16 k-points, spin-polarised, cell with vacuum): 5 s each on 32 vCPUs (AMD EPYC).", "r²SCAN relaxation in a fixed cell, 2 runs (48 atoms, 28 k-points, spin-polarised, cell with vacuum): 24 min (4 steps) and 47 min (9 steps) on 16 vCPUs (AMD EPYC).", "r²SCAN relaxation in a fixed cell (72 atoms, 16 k-points, spin-polarised, cell with vacuum, 5 steps): 29 min on 32 vCPUs (AMD EPYC).", "r²SCAN single point, 3 runs (spin-polarised, cell with vacuum): from 16 min to 29 min (both of those: 48 atoms, 60 k-points) on 32 vCPUs, summing to 72 min.", "r²SCAN single point, 2 runs (24 atoms, 420 k-points, spin-polarised): 32 to 42 min each on 16 vCPUs (AMD EPYC).", "Together these used 369 vCPU-hours.", "These runs were for 5 cuts of its faces together."]}}